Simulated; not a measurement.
{"series": "Hf0.5Zr0.5O2 with n Al on cation sites and n H on anion sites, in a cell of 32 formula units, stress-free", "what_changes": "the number n", "about": "These values are gathered from the members' own records, and the series may have further members that aren't given here. A pair of members is compared in the methods that have both. The methods disagree on it if two put it in opposite orders, each by more than any stated margin, and it's otherwise too close to tell if one is within that margin. Signs are counted likewise. A percentage is null where the mean size is within the margin. Agreement between methods doesn't show that they're right.", "quantities": [{"quantity": "the monoclinic (P2₁/c) phase's energy over the polar phase's, in meV per formula unit", "methods_and_checks": ["DFT, from structures that the learned potential PET-MAD proposed. Each semilocal functional has its own relaxations, and any other method is a single point on those of r²SCAN+rVV10. The nearest checks against measurements follow, for r²SCAN+rVV10. The tetragonal phase's energy over the monoclinic's at 0 K, against the heats of that change in hot HfO2 and ZrO2: 28% too high on 2 values (mark 30%); the change is 98% off. This missed our marks. Whether the dopants with which one lab found a high remanent polarisation (Y, La, Sr, Ba, Nd, Sm and Er) favour polar over monoclinic HfO2, at 6.25%, more than those with a low one (Al, Ga, In, Mg, Co and Ni): 42 of 42 pairs go the right way. This met our marks. The order within either group wasn't tested. Which way HfO2's phases move with more Y, Sr, Ba, Mg or Ce, against experiment: 5 of 6 go the right way. This met our marks. The wrong one is Mg's."], "members": [{"member": "n = 0 (Hf16Zr16O64)", "r²SCAN+rVV10": -38.9, "r²SCAN": -55.7, "PBEsol": -56.4, "LDA": -44.2, "HSE06": -65.6}, {"member": "n = 1 (Zr16Hf15AlO63H)", "r²SCAN+rVV10": -33.5, "r²SCAN": -51.8, "PBEsol": -51.0, "LDA": -38.3, "HSE06": -64.3}, {"member": "n = 2 (Hf15Zr15Al2O62H2)", "r²SCAN+rVV10": -29.4, "r²SCAN": -45.3, "PBEsol": -47.5, "LDA": -36.6, "HSE06": -58.0}], "agreement": {"margin": 2.0, "all methods": {"on_each_member's_sign": {"agree": 3, "disagree": 0}, "on_each_pair's_order": {"agree": 1, "disagree": 0, "too_close_to_tell": 2}}, "r²SCAN against r²SCAN+rVV10": {"on_each_member's_sign": {"agree": 3, "disagree": 0}, "on_each_pair's_order": {"agree": 3, "disagree": 0}, "mean_difference": -17.0, "mean_absolute_difference_as_percent_of_the_mean_size": 50.1, "mean_absolute_difference_in_changes_between_members_as_percent_of_their_mean_size": 25.3}, "PBEsol against r²SCAN+rVV10": {"on_each_member's_sign": {"agree": 3, "disagree": 0}, "on_each_pair's_order": {"agree": 3, "disagree": 0}, "mean_difference": -17.7, "mean_absolute_difference_as_percent_of_the_mean_size": 52.2, "mean_absolute_difference_in_changes_between_members_as_percent_of_their_mean_size": 6.3}, "LDA against r²SCAN+rVV10": {"on_each_member's_sign": {"agree": 3, "disagree": 0}, "on_each_pair's_order": {"agree": 2, "disagree": 0, "too_close_to_tell": 1}, "mean_difference": -5.77, "mean_absolute_difference_as_percent_of_the_mean_size": 17.0, "mean_absolute_difference_in_changes_between_members_as_percent_of_their_mean_size": 25.3}, "HSE06 against r²SCAN+rVV10": {"on_each_member's_sign": {"agree": 3, "disagree": 0}, "on_each_pair's_order": {"agree": 2, "disagree": 0, "too_close_to_tell": 1}, "mean_difference": -28.7, "mean_absolute_difference_as_percent_of_the_mean_size": 84.6, "mean_absolute_difference_in_changes_between_members_as_percent_of_their_mean_size": 43.2}}}, {"quantity": "the tetragonal (P4₂/nmc) phase's energy over the polar phase's, in meV per formula unit", "methods_and_checks": ["DFT, from structures that the learned potential PET-MAD proposed. Each semilocal functional has its own relaxations, and any other method is a single point on those of r²SCAN+rVV10. The nearest checks against measurements follow, for r²SCAN+rVV10. The tetragonal phase's energy over the monoclinic's at 0 K, against the heats of that change in hot HfO2 and ZrO2: 28% too high on 2 values (mark 30%); the change is 98% off. This missed our marks. Whether the dopants with which one lab found a high remanent polarisation (Y, La, Sr, Ba, Nd, Sm and Er) favour polar over monoclinic HfO2, at 6.25%, more than those with a low one (Al, Ga, In, Mg, Co and Ni): 42 of 42 pairs go the right way. This met our marks. The order within either group wasn't tested. Which way HfO2's phases move with more Y, Sr, Ba, Mg or Ce, against experiment: 5 of 6 go the right way. This met our marks. The wrong one is Mg's."], "members": [{"member": "n = 0 (Hf16Zr16O64)", "r²SCAN+rVV10": 53.9, "r²SCAN": 56.4, "PBEsol": 50.5, "LDA": 39.2, "HSE06": 54.2}, {"member": "n = 1 (Zr16Hf15AlO63H)", "r²SCAN+rVV10": 38.4, "r²SCAN": 39.7, "PBEsol": 37.0, "LDA": 25.0, "HSE06": 38.1}, {"member": "n = 2 (Hf15Zr15Al2O62H2)", "note": "Its own record lists a doubt. The cell that is listed as tetragonal is so only on average. It has distorted with the cell's own period, and only 60% of the Hf and Zr that could have eight bonds keep them. An undistorted tetragonal phase would lie higher.", "r²SCAN+rVV10": 14.0, "r²SCAN": 12.4, "PBEsol": 11.8, "LDA": 6.9, "HSE06": 11.8}], "agreement": {"margin": 2.0, "all methods": {"on_each_member's_sign": {"agree": 3, "disagree": 0}, "on_each_pair's_order": {"agree": 3, "disagree": 0}}, "r²SCAN against r²SCAN+rVV10": {"on_each_member's_sign": {"agree": 3, "disagree": 0}, "on_each_pair's_order": {"agree": 3, "disagree": 0}, "mean_difference": 0.733, "mean_absolute_difference_as_percent_of_the_mean_size": 5.1, "mean_absolute_difference_in_changes_between_members_as_percent_of_their_mean_size": 10.3}, "PBEsol against r²SCAN+rVV10": {"on_each_member's_sign": {"agree": 3, "disagree": 0}, "on_each_pair's_order": {"agree": 3, "disagree": 0}, "mean_difference": -2.33, "mean_absolute_difference_as_percent_of_the_mean_size": 6.6, "mean_absolute_difference_in_changes_between_members_as_percent_of_their_mean_size": 5.0}, "LDA against r²SCAN+rVV10": {"on_each_member's_sign": {"agree": 3, "disagree": 0}, "on_each_pair's_order": {"agree": 3, "disagree": 0}, "mean_difference": -11.7, "mean_absolute_difference_as_percent_of_the_mean_size": 33.1, "mean_absolute_difference_in_changes_between_members_as_percent_of_their_mean_size": 19.0}, "HSE06 against r²SCAN+rVV10": {"on_each_member's_sign": {"agree": 3, "disagree": 0}, "on_each_pair's_order": {"agree": 3, "disagree": 0}, "mean_difference": -0.733, "mean_absolute_difference_as_percent_of_the_mean_size": 2.6, "mean_absolute_difference_in_changes_between_members_as_percent_of_their_mean_size": 6.3}}}, {"quantity": "the polar phase's gap, in eV", "methods_and_checks": ["DFT, from structures that the learned potential PET-MAD proposed. Each semilocal functional has its own relaxations, and any other method is a single point on those of r²SCAN+rVV10. The gap counts a defect's level. The nearest checks against measurements follow. The HSE06 gap, against a film of Hf0.5Zr0.5O2: 6% too high on 1 value (mark 10%). This met our marks."], "members": [{"member": "n = 0 (Hf16Zr16O64)", "r²SCAN+rVV10": 4.58, "r²SCAN": 4.58, "PBEsol": 4.03, "LDA": 4.05, "HSE06": 5.72}, {"member": "n = 1 (Zr16Hf15AlO63H)", "r²SCAN+rVV10": 4.47, "r²SCAN": 4.48, "PBEsol": 3.95, "LDA": 3.95, "HSE06": 5.61}, {"member": "n = 2 (Hf15Zr15Al2O62H2)", "r²SCAN+rVV10": 4.49, "r²SCAN": 4.5, "PBEsol": 3.91, "LDA": 3.86, "HSE06": 5.52}], "agreement": {"margin": 0.03, "all methods": {"on_each_member's_sign": {"agree": 3, "disagree": 0}, "on_each_pair's_order": {"agree": 2, "disagree": 0, "too_close_to_tell": 1}}, "r²SCAN against r²SCAN+rVV10": {"on_each_member's_sign": {"agree": 3, "disagree": 0}, "on_each_pair's_order": {"agree": 2, "disagree": 0, "too_close_to_tell": 1}, "mean_difference": 0.00667, "mean_absolute_difference_as_percent_of_the_mean_size": 0.1, "mean_absolute_difference_in_changes_between_members_as_percent_of_their_mean_size": 9.1}, "PBEsol against r²SCAN+rVV10": {"on_each_member's_sign": {"agree": 3, "disagree": 0}, "on_each_pair's_order": {"agree": 2, "disagree": 0, "too_close_to_tell": 1}, "mean_difference": -0.55, "mean_absolute_difference_as_percent_of_the_mean_size": 12.2, "mean_absolute_difference_in_changes_between_members_as_percent_of_their_mean_size": 54.5}, "LDA against r²SCAN+rVV10": {"on_each_member's_sign": {"agree": 3, "disagree": 0}, "on_each_pair's_order": {"agree": 2, "disagree": 0, "too_close_to_tell": 1}, "mean_difference": -0.56, "mean_absolute_difference_as_percent_of_the_mean_size": 12.4, "mean_absolute_difference_in_changes_between_members_as_percent_of_their_mean_size": 100.0}, "HSE06 against r²SCAN+rVV10": {"on_each_member's_sign": {"agree": 3, "disagree": 0}, "on_each_pair's_order": {"agree": 2, "disagree": 0, "too_close_to_tell": 1}, "mean_difference": 1.1, "mean_absolute_difference_as_percent_of_the_mean_size": 24.4, "mean_absolute_difference_in_changes_between_members_as_percent_of_their_mean_size": 100.0}}}, {"quantity": "the barrier to uniform reversal by the tetragonal structure, in meV per formula unit", "methods_and_checks": ["DFT, from structures that the learned potential PET-MAD proposed. Each semilocal functional has its own relaxations, and any other method is a single point on those of r²SCAN+rVV10. A barrier is its top over the starting state, so it leaves out the larger climb from any lower structure on the way. Barriers have no measured values. The nearest checks against measurements follow, for r²SCAN+rVV10. The steepest slope of a uniform reversal's energy against its polarisation, on the route where it's least, against the coercive fields along c of (111) HfO2 films with Ce, Y or Zr: 7.7 times as large on 5 values (mark 50%). This missed our marks. Films switch by nuclei and moving walls."], "members": [{"member": "n = 0 (Hf16Zr16O64)", "r²SCAN+rVV10": 62.2, "r²SCAN": 61.1, "PBEsol": 59.2, "LDA": 56.9, "HSE06": 59.4}, {"member": "n = 1 (Zr16Hf15AlO63H)", "r²SCAN+rVV10": 52.6, "r²SCAN": 50.1, "PBEsol": 51.2, "LDA": 51.1, "HSE06": 47.8}, {"member": "n = 2 (Hf15Zr15Al2O62H2)", "r²SCAN+rVV10": 52.8, "r²SCAN": 51.3, "PBEsol": 49.9, "LDA": 51.8, "HSE06": 47.5}], "agreement": {"margin": 2.0, "all methods": {"on_each_member's_sign": {"agree": 3, "disagree": 0}, "on_each_pair's_order": {"agree": 2, "disagree": 0, "too_close_to_tell": 1}}, "r²SCAN against r²SCAN+rVV10": {"on_each_member's_sign": {"agree": 3, "disagree": 0}, "on_each_pair's_order": {"agree": 2, "disagree": 0, "too_close_to_tell": 1}, "mean_difference": -1.7, "mean_absolute_difference_as_percent_of_the_mean_size": 3.0, "mean_absolute_difference_in_changes_between_members_as_percent_of_their_mean_size": 14.6}, "PBEsol against r²SCAN+rVV10": {"on_each_member's_sign": {"agree": 3, "disagree": 0}, "on_each_pair's_order": {"agree": 2, "disagree": 0, "too_close_to_tell": 1}, "mean_difference": -2.43, "mean_absolute_difference_as_percent_of_the_mean_size": 4.4, "mean_absolute_difference_in_changes_between_members_as_percent_of_their_mean_size": 16.7}, "LDA against r²SCAN+rVV10": {"on_each_member's_sign": {"agree": 3, "disagree": 0}, "on_each_pair's_order": {"agree": 2, "disagree": 0, "too_close_to_tell": 1}, "mean_difference": -2.6, "mean_absolute_difference_as_percent_of_the_mean_size": 4.7, "mean_absolute_difference_in_changes_between_members_as_percent_of_their_mean_size": 44.8}, "HSE06 against r²SCAN+rVV10": {"on_each_member's_sign": {"agree": 3, "disagree": 0}, "on_each_pair's_order": {"agree": 2, "disagree": 0, "too_close_to_tell": 1}, "mean_difference": -4.3, "mean_absolute_difference_as_percent_of_the_mean_size": 7.7, "mean_absolute_difference_in_changes_between_members_as_percent_of_their_mean_size": 26.0}}}, {"quantity": "the barrier to uniform reversal across the cation planes, in meV per formula unit", "methods_and_checks": ["DFT, from structures that the learned potential PET-MAD proposed. Each semilocal functional has its own relaxations, and any other method is a single point on those of r²SCAN+rVV10. A barrier is its top over the starting state, so it leaves out the larger climb from any lower structure on the way. Barriers have no measured values. The nearest checks against measurements follow, for r²SCAN+rVV10. The steepest slope of a uniform reversal's energy against its polarisation, on the route where it's least, against the coercive fields along c of (111) HfO2 films with Ce, Y or Zr: 7.7 times as large on 5 values (mark 50%). This missed our marks. Films switch by nuclei and moving walls."], "members": [{"member": "n = 0 (Hf16Zr16O64)", "r²SCAN+rVV10": 148.2, "r²SCAN": 161.8, "PBEsol": 152.4, "LDA": 148.3, "HSE06": 181.5}, {"member": "n = 1 (Zr16Hf15AlO63H)", "r²SCAN+rVV10": 147.3, "r²SCAN": 161.4, "PBEsol": 147.8, "LDA": 141.7, "HSE06": 178.6}, {"member": "n = 2 (Hf15Zr15Al2O62H2)", "r²SCAN+rVV10": 159.7, "r²SCAN": 174.8, "PBEsol": 155.5, "LDA": 149.0, "HSE06": 189.9}], "agreement": {"margin": 2.0, "all methods": {"on_each_member's_sign": {"agree": 3, "disagree": 0}, "on_each_pair's_order": {"agree": 1, "disagree": 0, "too_close_to_tell": 2}}, "r²SCAN against r²SCAN+rVV10": {"on_each_member's_sign": {"agree": 3, "disagree": 0}, "on_each_pair's_order": {"agree": 2, "disagree": 0, "too_close_to_tell": 1}, "mean_difference": 14.3, "mean_absolute_difference_as_percent_of_the_mean_size": 9.4, "mean_absolute_difference_in_changes_between_members_as_percent_of_their_mean_size": 12.1}, "PBEsol against r²SCAN+rVV10": {"on_each_member's_sign": {"agree": 3, "disagree": 0}, "on_each_pair's_order": {"agree": 2, "disagree": 0, "too_close_to_tell": 1}, "mean_difference": 0.167, "mean_absolute_difference_as_percent_of_the_mean_size": 2.0, "mean_absolute_difference_in_changes_between_members_as_percent_of_their_mean_size": 67.7}, "LDA against r²SCAN+rVV10": {"on_each_member's_sign": {"agree": 3, "disagree": 0}, "on_each_pair's_order": {"agree": 1, "disagree": 0, "too_close_to_tell": 2}, "mean_difference": -5.4, "mean_absolute_difference_as_percent_of_the_mean_size": 3.6, "mean_absolute_difference_in_changes_between_members_as_percent_of_their_mean_size": 87.1}, "HSE06 against r²SCAN+rVV10": {"on_each_member's_sign": {"agree": 3, "disagree": 0}, "on_each_pair's_order": {"agree": 2, "disagree": 0, "too_close_to_tell": 1}, "mean_difference": 31.6, "mean_absolute_difference_as_percent_of_the_mean_size": 20.8, "mean_absolute_difference_in_changes_between_members_as_percent_of_their_mean_size": 25.0}}}, {"quantity": "the barrier on the lowest free path found, in meV per formula unit", "methods_and_checks": ["DFT, from structures that the learned potential PET-MAD proposed. Each semilocal functional has its own relaxations, and any other method is a single point on those of r²SCAN+rVV10. A barrier is its top over the starting state, so it leaves out the larger climb from any lower structure on the way. On a free path the rows of atoms needn't reverse in step, so its barrier depends on the cell's size. The main method is r²SCAN+rVV10. The other methods have only the saddle that is highest in the main one. Barriers have no measured values. The nearest checks against measurements follow, for r²SCAN+rVV10. The steepest slope of a uniform reversal's energy against its polarisation, on the route where it's least, against the coercive fields along c of (111) HfO2 films with Ce, Y or Zr: 7.7 times as large on 5 values (mark 50%). This missed our marks. Films switch by nuclei and moving walls."], "members": [{"member": "n = 0 (Hf16Zr16O64)", "r²SCAN+rVV10": 56.8, "r²SCAN": 61.4, "PBEsol": 56.3, "LDA": 55.9}, {"member": "n = 1 (Zr16Hf15AlO63H)", "r²SCAN+rVV10": 48.1, "r²SCAN": 47.2, "PBEsol": 46.8, "LDA": 43.6, "HSE06": 45.1}, {"member": "n = 2 (Hf15Zr15Al2O62H2)", "r²SCAN+rVV10": 42.3, "r²SCAN": 40.8, "PBEsol": 40.1, "LDA": 39.0, "HSE06": 39.4}]}, {"quantity": "the polarisation that reverses by the tetragonal structure, in μC/cm²", "methods_and_checks": ["DFT, from structures that the learned potential PET-MAD proposed. Each semilocal functional has its own relaxations, and any other method is a single point on those of r²SCAN+rVV10. The nearest checks against measurements follow, for r²SCAN+rVV10. The polarisation by the tetragonal route, against spontaneous ones inferred from Y-doped HfO2 films: 12% off on 3 values (mark 20%). This met our marks. That polarisation, against √3 times the remanent one of (111) HfO2 films with Ce, Y or Zr: 2.1 times as large on 5 values (mark 20%); the changes are 46% off; 2 of 2 go the right way. This missed our marks. A remanent value counts only the part of a film that is polar and switches."], "members": [{"member": "n = 0 (Hf16Zr16O64)", "r²SCAN+rVV10": 53.8, "r²SCAN": 52.0, "PBEsol": 54.5, "LDA": 56.7}, {"member": "n = 1 (Zr16Hf15AlO63H)", "r²SCAN+rVV10": 51.7, "r²SCAN": 49.6, "PBEsol": 52.4, "LDA": 54.9}, {"member": "n = 2 (Hf15Zr15Al2O62H2)", "r²SCAN+rVV10": 45.8, "r²SCAN": 43.6, "PBEsol": 46.8, "LDA": 49.6}], "agreement": {"margin": 0.3, "all methods": {"on_each_member's_sign": {"agree": 3, "disagree": 0}, "on_each_pair's_order": {"agree": 3, "disagree": 0}}, "r²SCAN against r²SCAN+rVV10": {"on_each_member's_sign": {"agree": 3, "disagree": 0}, "on_each_pair's_order": {"agree": 3, "disagree": 0}, "mean_difference": -2.03, "mean_absolute_difference_as_percent_of_the_mean_size": 4.0, "mean_absolute_difference_in_changes_between_members_as_percent_of_their_mean_size": 5.0}, "PBEsol against r²SCAN+rVV10": {"on_each_member's_sign": {"agree": 3, "disagree": 0}, "on_each_pair's_order": {"agree": 3, "disagree": 0}, "mean_difference": 0.8, "mean_absolute_difference_as_percent_of_the_mean_size": 1.6, "mean_absolute_difference_in_changes_between_members_as_percent_of_their_mean_size": 3.8}, "LDA against r²SCAN+rVV10": {"on_each_member's_sign": {"agree": 3, "disagree": 0}, "on_each_pair's_order": {"agree": 3, "disagree": 0}, "mean_difference": 3.3, "mean_absolute_difference_as_percent_of_the_mean_size": 6.5, "mean_absolute_difference_in_changes_between_members_as_percent_of_their_mean_size": 11.2}}}, {"quantity": "the polarisation that reverses across the cation planes, in μC/cm²", "methods_and_checks": ["DFT, from structures that the learned potential PET-MAD proposed. Each semilocal functional has its own relaxations, and any other method is a single point on those of r²SCAN+rVV10. The nearest checks against measurements follow, for r²SCAN+rVV10. The polarisation by the tetragonal route, against spontaneous ones inferred from Y-doped HfO2 films: 12% off on 3 values (mark 20%). This met our marks. That polarisation, against √3 times the remanent one of (111) HfO2 films with Ce, Y or Zr: 2.1 times as large on 5 values (mark 20%); the changes are 46% off; 2 of 2 go the right way. This missed our marks. A remanent value counts only the part of a film that is polar and switches."], "members": [{"member": "n = 0 (Hf16Zr16O64)", "r²SCAN+rVV10": 67.3, "r²SCAN": 68.5, "PBEsol": 67.0, "LDA": 66.7}, {"member": "n = 1 (Zr16Hf15AlO63H)", "r²SCAN+rVV10": 69.9, "r²SCAN": 71.5, "PBEsol": 69.5, "LDA": 68.9}, {"member": "n = 2 (Hf15Zr15Al2O62H2)", "r²SCAN+rVV10": 73.7, "r²SCAN": 75.3, "PBEsol": 72.8, "LDA": 72.2}], "agreement": {"margin": 0.3, "all methods": {"on_each_member's_sign": {"agree": 3, "disagree": 0}, "on_each_pair's_order": {"agree": 3, "disagree": 0}}, "r²SCAN against r²SCAN+rVV10": {"on_each_member's_sign": {"agree": 3, "disagree": 0}, "on_each_pair's_order": {"agree": 3, "disagree": 0}, "mean_difference": 1.47, "mean_absolute_difference_as_percent_of_the_mean_size": 2.1, "mean_absolute_difference_in_changes_between_members_as_percent_of_their_mean_size": 6.2}, "PBEsol against r²SCAN+rVV10": {"on_each_member's_sign": {"agree": 3, "disagree": 0}, "on_each_pair's_order": {"agree": 3, "disagree": 0}, "mean_difference": -0.533, "mean_absolute_difference_as_percent_of_the_mean_size": 0.8, "mean_absolute_difference_in_changes_between_members_as_percent_of_their_mean_size": 9.4}, "LDA against r²SCAN+rVV10": {"on_each_member's_sign": {"agree": 3, "disagree": 0}, "on_each_pair's_order": {"agree": 3, "disagree": 0}, "mean_difference": -1.03, "mean_absolute_difference_as_percent_of_the_mean_size": 1.5, "mean_absolute_difference_in_changes_between_members_as_percent_of_their_mean_size": 14.1}}}]}